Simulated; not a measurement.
{"formula": "P2O3", "space_group": "P2_1", "property": "refractive index and optical absorption", "method": {"name": "r²SCAN+rVV10 by independent particles, moved to HSE06's gap, without excitons, local fields, phonons or spin–orbit coupling", "program": "dft", "known_error": "In our tests on 54 crystals with direct gaps over 1.2 eV, it missed the refractive index measured below the gap by 3% on average, while Abbe numbers were about a quarter too high, and absorption near the edge was often only half the measured."}, "notes": ["Local fields would lower the index and the absorption most for light polarised perpendicular to its layers. In our tests on four layered semiconductors, that index less the one within the layers was 0.2 to 0.6 too high, so a large birefringence may be half the real one, and a small one many times too small or of the wrong sign.", "The remaining notes are on the crystal's structure and ground state.", "The gap in r²SCAN+rVV10 is typically 20 to 30% too narrow, by our tests."], "caution": "The crystal's structure or ground state is in some doubt; see the notes after the results.", "values": {"refractive_index_at_long_wavelengths": 1.87, "electronic_permittivity": 3.51, "refractive_index_at_589_nm": 1.92, "refractive_index_at_589_nm_by_polarisation": {"at 26° from c": 1.82, "along b": 1.92, "at 13° from a": 2.01}, "birefringence_at_long_wavelengths": 0.162, "birefringence_at_589_nm": 0.19, "abbe_number": 25, "onset_of_direct_absorption_at_1_per_μm_eV": 4.25, "onset_above_band_gap_eV": 0.09, "onset_of_direct_absorption_at_10_per_μm_eV": 4.57, "direct_absorption_at_589_nm_per_μm": 0, "efficiency_of_an_ideal_solar_cell_0.5_μm_thick_by_direct_absorption_percent": 0.0}, "structure": {"cell": {"a": 7.962, "b": 4.416, "c": 8.155, "beta": 102.82}, "sites": [["P", "2a", 0.0899, 0, 0.1129], ["P", "2a", 0.1214, 0.5478, 0.5689], ["P", "2a", 0.3793, 0.9051, 0.9291], ["P", "2a", 0.4102, 0.432, 0.387], ["O", "2a", 0.0496, 0.8916, 0.556], ["O", "2a", 0.038, 0.2123, 0.9405], ["O", "2a", 0.2367, 0.5827, 0.4232], ["O", "2a", 0.2687, 0.866, 0.0782], ["O", "2a", 0.442, 0.2538, 0.9586], ["O", "2a", 0.4538, 0.2072, 0.5547]], "relaxed_in": "r²SCAN+rVV10", "starting_structure": "a guess, made by putting other elements into another crystal's structure, and relaxing or resizing it with learned potentials"}, "ground_state": {"method": "r²SCAN+rVV10", "program": "dft", "energy_above_hull_meV_per_atom": 165, "magnetic_order": "none"}, "notes_on_the_results": {"notes": ["Every transition is moved up by 0.92 eV, which makes the least direct gap 4.25 eV, as in HSE06. The band gap in HSE06 is 4.16 eV, and without phonons nothing is absorbed between the two.", "The transition across r²SCAN+rVV10's least direct gap, at Γ, is allowed: its Kane energy 2|p|²/m is 1.78 eV, as a mean over polarisations.", "Some polarisation reaches 1 per μm at 4.25 eV, and at 4.85 eV all of them do, a spread of 0.60 eV. The first polarisation lies at 18° from a and the last at 28° from c, 86° apart.", "Up to 11 eV, the mean ε₂, smoothed by 0.1 eV, has peaks of 3.2 at 5.7 eV, 3.4 at 6.3 eV, 3.4 at 7.6 eV and 2.5 at 10.1 eV.", "The onsets share the error of HSE06's gap. In our tests on crystals other than halides to which it gave 4 to 6 eV, HSE06 missed 14 measured band gaps by 0.4 eV on average, nearly always too narrow, and 28 edges of absorption by as much, either way.", "The remaining notes are on the crystal's structure and ground state.", "The crystal's relaxation moved far from the starting structure."]}, "run_times": {"this_property": ["HSE06 single point with band energies (20 atoms, 30 k-points, bands at 6 k-points): 19 s on 16 vCPUs (AMD EPYC).", "r²SCAN+rVV10 single point with independent-particle optics (20 atoms, 60 k-points, 30-point k-mesh for the optics, 117 bands, k·p interpolation between the k-points): 59 s on 4 vCPUs (AMD EPYC).", "r²SCAN+rVV10 single point with independent-particle optics (20 atoms, 60 k-points, 1 k-point for the optics, 32 empty bands): 40 s on 4 vCPUs (AMD EPYC).", "Together these used 12 vCPU-minutes."]}}